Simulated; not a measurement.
{"formula": "NaNiAlF6", "space_group": "P4_2nm", "property": "refractive index and optical absorption", "method": {"name": "r²SCAN+U by independent particles, moved to HSE06's gap, without excitons, local fields, phonons or spin–orbit coupling", "program": "dft", "known_error": "We have no test on magnets, and in our tests on 54 other crystals with direct gaps over 1.2 eV, it missed the refractive index measured below the gap by 3% on average."}, "notes": ["In a magnet one shift for all transitions is crude, and those within an ion's own shell, which colour many such crystals, are missing.", "The onsets share the error of HSE06's gap. In our tests on 44 magnetic insulators of 3d metals, HSE06 missed the measured gap, mostly an edge of absorption, by 0.7 eV on average, and was usually too wide.", "The remaining notes are on the crystal's structure and ground state.", "In our tests on five chlorides and bromides, the gap in r²SCAN with a U was up to 1.5 eV too narrow. We have tested no fluoride, whose gap may be several eV too narrow.", "r²SCAN+U can choose the wrong magnetic order, or give one to a crystal that really has none."], "caution": "The crystal's structure or ground state is in some doubt; see the notes after the results.", "structure": {"cell": {"a": 4.691, "c": 9.097}, "sites": [["Na", "2a", 0, 0, 0], ["Ni", "2a", 0, 0, 0.3283], ["Al", "2a", 0, 0, 0.6657], ["F", "4c", 0.1763, 0.1763, 0.512], ["F", "4c", 0.1972, 0.1972, 0.8046], ["F", "4c", 0.2259, 0.2259, 0.1769]], "relaxed_in": "r²SCAN+U (U = 2.4 eV on Ni)", "starting_structure": "a calculated one from the Alexandria database"}, "values": {"refractive_index_at_long_wavelengths": 1.42, "electronic_permittivity": 2.02, "refractive_index_at_589_nm": 1.43, "refractive_index_at_589_nm_by_polarisation": {"across c": 1.42, "along c": 1.44}, "birefringence_at_long_wavelengths": 0.019, "birefringence_at_589_nm": 0.02, "abbe_number": 98, "onset_of_direct_absorption_at_1_per_μm_eV": 6.61, "onset_above_band_gap_eV": 0.07, "onset_of_direct_absorption_at_10_per_μm_eV": 8.12, "direct_absorption_at_589_nm_per_μm": 0, "efficiency_of_an_ideal_solar_cell_0.5_μm_thick_by_direct_absorption_percent": 0.0}, "ground_state": {"method": "r²SCAN+U", "program": "dft", "energy_above_hull_meV_per_atom": 27, "magnetic_order": "antiferromagnetic", "kind_of_order_is_decided_in_this_method": false}, "notes_on_the_results": {"notes": ["Every transition is moved up by 1.14 eV, which makes the least direct gap 6.55 eV, as in HSE06. That is also its band gap, to within 0.02 eV.", "The transition across r²SCAN+U's least direct gap is forbidden or nearly so: its Kane energy 2|p|²/m is under 0.01 eV. No transition at that point up to 3.0 eV higher has a mean Kane energy of 1 eV.", "The polarisations' onsets lie close together: their spread, from where one reaches 1 per μm to where all do, is 0.03 eV.", "Up to 14 eV, the mean ε₂, smoothed by 0.1 eV, has peaks of 0.53 at 8.2 eV and 0.82 at 10.4 eV.", "The remaining notes are on the crystal's structure and ground state.", "The magnetic order is undecided, since the lowest states are too close to rank with confidence.", "The gap depends on the order: in r²SCAN+U and on the same k-points, another state, with a net moment of 2.0 μB per formula unit, has a gap that is 0.12 eV narrower."]}, "run_times": {"this_property": ["HSE06 single point with band energies (36 atoms, 12 k-points, bands at 5 k-points, spin-polarised): 1.7 min on 16 vCPUs (Intel Xeon).", "r²SCAN+U single point with independent-particle optics (36 atoms, 96 k-points, 257 bands, k·p interpolation between the k-points, spin-polarised): 3.4 min on 16 vCPUs (Intel Xeon).", "r²SCAN+U single point with independent-particle optics (36 atoms, 96 k-points, 1 k-point for the optics, 82 empty bands, spin-polarised): 95 s on 16 vCPUs (Intel Xeon).", "Together these used 1.8 vCPU-hours."]}}